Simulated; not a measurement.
{"formula": "Y6P5Te", "space_group": "C2/m", "property": "relaxed structure and formation energy", "method": {"name": "r²SCAN", "program": "dft", "known_error": "On compounds other than oxides and halides in our tests, it missed measured formation enthalpies by 0.06 eV per atom and volumes by 1.6% on average. Its competing phases and elements may have used any of our builds. Put on one zero, their energies agreed within 0.13 meV per atom in nine of ten, but about one magnetic run in fifty ended in another state."}, "notes": ["A learned potential took the relaxation's first steps, and DFT finished it. No distortion of lower symmetry was looked for, except any that an order of spins or orbitals brings, so the crystal may be unstable against one.", "The values with spin–orbit coupling rest on a further run, with no atom moved. All the others leave it out.", "The hull is built from a list of measured and predicted phases of these elements, in the same method. Most of those were relaxed by a learned potential and then loosely by DFT, which in a few left the potential's cell as it was.", "In our tests the cohesive energies of 22 transition metals missed by 0.4 eV per atom on average, and a compound carries its elements' errors in proportion.", "The states at the Fermi level are averaged over about 0.1 eV.", "A label such as Y1 counts that element's sites, in the structure's order.", "The formation energy is relative to hcp Y (ferromagnetic in r²SCAN, unlike the real metal; the moments lower that metal by about 40 meV per Y atom), black P (measured enthalpies usually start from red P or else from white P, which lies higher) and trigonal Te.", "Our list of phases has no other structure of this formula, so none was compared."], "values": {"formation_energy_eV_per_atom": -1.851, "energy_above_hull_meV_per_atom": 14, "cohesive_energy_eV_per_atom": 5.51, "band_gap_eV": 0.0, "states_at_fermi_level_per_eV_per_atom": 0.17, "unenhanced_sommerfeld_coefficient_mJ_per_K2_per_mol_of_atoms": 0.39, "density_g_per_cm3": 4.72, "volume_Å3_per_atom": 23.9, "magnetic_order": "none", "formation_energy_with_spin_orbit_eV_per_atom": -1.85, "band_gap_with_spin_orbit_eV": 0.0, "states_at_fermi_level_with_spin_orbit_per_eV_per_atom": 0.17, "dimensions_of_bonding": 3, "is_polar": false, "nearest_neighbours_Å": {"Y–P": 2.74, "Y–Te": 3.03}, "neighbours": {"Y1": "5 P (1 at 2.74, 2 at 2.86 and 2 at 2.87 Å) and 1 Te at 3.03 Å [YP₅Te octahedron, angles 87 to 93°]", "Y2": "5 P at 2.77 to 2.91 Å and 1 Te at 3.03 Å [YP₅Te octahedron, angles 86 to 93°]", "P1": "6 Y (2 at 2.74 and 4 at 2.90 Å)", "P2": "6 Y (2 at 2.77, 2 at 2.86 and 2 at 2.91 Å)", "P3": "6 Y (2 at 2.86 and 4 at 2.87 Å)", "Te": "6 Y at 3.03 Å"}, "shortest_distances_of_other_pairs_Å": {"Y–Y": 3.89}, "lowest_mixture_of_other_formulas": [{"formula": "Y4P3Te", "space_group": "P6_3/mmc", "share_of_atoms": 0.667, "formation_energy_eV_per_atom": -1.862, "structure_is_from": "Alexandria"}, {"formula": "YP", "space_group": "Fm-3m", "share_of_atoms": 0.333, "formation_energy_eV_per_atom": -1.872, "structure_is_from": "the Materials Project"}], "energy_above_that_mixture_meV_per_atom": 14}, "structure": {"cell": {"a": 7.066, "b": 12.216, "c": 7.054, "beta": 109.6}, "sites": [["Y", "4i", 0.2348, 0, 0.7598], ["Y", "8j", 0.2369, 0.1763, 0.2405], ["P", "2a", 0, 0, 0], ["P", "4g", 0, 0.338, 0], ["P", "4h", 0, 0.1671, 0.5], ["Te", "2d", 0, 0.5, 0.5]], "relaxed_in": "r²SCAN", "before_relaxation": {"source": "a calculated one from the Alexandria database", "space_group": "C2/m", "cell": {"a": 7.064, "b": 12.208, "c": 7.056, "beta": 109.54}, "sites": [["Y", "4i", 0.2345, 0, 0.7594], ["Y", "8j", 0.2367, 0.1763, 0.2401], ["P", "2a", 0, 0, 0], ["P", "4g", 0, 0.3384, 0], ["P", "4h", 0, 0.1673, 0.5], ["Te", "2d", 0, 0.5, 0.5]]}}, "notes_on_the_results": {"notes": ["Through its 5 P and 1 Te, each Y shares edges with 12 Y, and corners with 6 Y (Y–P/Te–Y 173 to 180°).", "No lower state came from starting with parallel spins."]}, "run_times": {"relaxation_and_ground_state": ["The learned potential PET-MAD, first guess at the structure, which DFT may not use (12 atoms): 10 s on 4 vCPUs (AMD EPYC).", "r²SCAN single point, 2 runs (12 atoms): 13 s (5×5×5 k-mesh, light settings) and 19 s (36 k-points, spin-polarised) on 4 vCPUs (AMD EPYC).", "r²SCAN single point, 3 runs (12 atoms): from 9 s (5×5×5 k-mesh, spin-polarised, light settings) to 16 s (288 k-points) on 16 vCPUs, summing to 34 s.", "r²SCAN relaxation (12 atoms, 135 k-points, 4 steps): 13 s on 16 vCPUs (AMD EPYC).", "r²SCAN single point with band energies (12 atoms, 180 k-points, bands at 230 k-points): 15 s on 16 vCPUs (AMD EPYC).", "r²SCAN single point with density of states (12 atoms, 4×4×4 k-mesh, 8×8×8 k-mesh for the density of states): 11 s on 16 vCPUs (AMD EPYC).", "r²SCAN+SOC single point with density of states (12 atoms, 4×4×4 k-mesh, 8×8×8 k-mesh for the density of states): 36 s on 16 vCPUs (AMD EPYC).", "Together these used 32 vCPU-minutes."]}}